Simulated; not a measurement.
{"formula": "KSb4O6I", "space_group": "P6/mmm", "property": "orbital make-up of the electronic states", "method": {"name": "r²SCAN, with Löwdin's projections of the states", "program": "our DFT code", "known_error": "In our tests on 61 crystals, our DFT code and VASP agreed within 0.05 eV on a centre and 1 point on a share nine times in ten, but another choice of orbitals often changes a share by 10 to 60% of itself, and typically moves a centre by 0.1 eV, or by 0.3 for an early metal's d and 0.7 for a metal's p."}, "notes": ["Our DFT code projects the states on free atoms' orbitals, made orthogonal by Löwdin's method, and our own script averages over energy, so counts and shares are approximate.", "A shell's centre is the mean energy of the middle 80% of its filled states, over all its element's atoms, and its marks are the means around their 10% and 90% points. Its count includes its share of the bonds, so a formally empty shell has one too.", "What a shell has below the lowest energy that is counted, as in the 2s bands of N, O and F, is left out, so its count can be short.", "Energies are from the valence-band top, and states are counted down to −12 eV, or −17 for K 3p and Sb 5s. A shell may have gaps between its marks, so its centre is a mean and needn't be a level. Weight in a distant band can pull a mark far out, and the centre too.", "The shares of the highest filled and the lowest empty state are means over any states that are degenerate with them. Those within 0.3 eV can differ, since a flatter band nearby can outweigh that state.", "The rest of the states lies in shells that aren't named, such as most elements' outer s, or in no orbital, as between the atoms. Most metals' empty p shells aren't projected on, so their neighbours' counts and shares take in part of that weight.", "These states are calculated without spin–orbit coupling, which would split I 5p and Sb 5p.", "The remaining notes are on the crystal's structure and ground state.", "The gap in r²SCAN is typically 20 to 30% too narrow, by our tests.", "With spin–orbit coupling a gap in r²SCAN is usually too narrow, so it needn't be nearer the real one than the gap without."], "structure": {"cell": {"a": 5.771, "c": 9.588}, "sites": [["K", "1a", 0, 0, 0], ["Sb", "4h", "1/3", "2/3", 0.2836], ["O", "6i", 0.5, 0, 0.1732], ["I", "1b", 0, 0, 0.5]], "relaxed_in": "r²SCAN", "starting_structure": "a calculated one from the Alexandria database"}, "values": {"filled_shells": {"K 3p": {"electrons_per_atom": 6.0, "centre_eV": -12.76, "lower_mark_eV": -12.8, "upper_mark_eV": -12.7}, "Sb 5s": {"electrons_per_atom": 1.5, "centre_eV": -6.43, "lower_mark_eV": -9.5, "upper_mark_eV": -0.8}, "Sb 5p": {"electrons_per_atom": 1.6, "centre_eV": -3.87, "lower_mark_eV": -5.8, "upper_mark_eV": -1.1}, "O 2p": {"electrons_per_atom": 5.0, "centre_eV": -3.41, "lower_mark_eV": -6.7, "upper_mark_eV": -1.5}, "I 5p": {"electrons_per_atom": 5.6, "centre_eV": -1.31, "lower_mark_eV": -2.5, "upper_mark_eV": -0.4}}, "shares_within_0.3_eV_of_the_valence_band_top_percent": {"I 5p": 54, "O 2p": 21, "Sb 5s": 14, "Sb 5p": 8, "the rest": 2}, "shares_within_0.3_eV_of_the_conduction_band_bottom_percent": {"Sb 5p": 58, "O 2p": 20, "Sb 5s": 1, "I 5p": 1, "the rest": 20}, "shares_of_the_highest_filled_state_percent": {"I 5p": 54, "O 2p": 22, "Sb 5s": 15, "Sb 5p": 8, "the rest": 1}, "shares_of_the_lowest_empty_state_percent": {"Sb 5p": 62, "O 2p": 19, "the rest": 20}}, "ground_state": {"method": "r²SCAN", "program": "our DFT code", "energy_above_hull_meV_per_atom": 45, "magnetic_order": "none"}, "notes_on_the_results": {"notes": ["The highest energy at which K 3p holds most of the states is −12.71 eV, and the next band begins 1.05 eV above that."]}, "run_times": {"this_property": ["Our DFT code, r²SCAN single point with density of states (12 atoms, 75 k-points, 726-point k-mesh for the density of states): 15 s on 16 vCPUs (Intel Xeon)."]}}